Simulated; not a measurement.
{"material": "β-AlIn₀.₂₅Ga₀.₇₅O₃/β-Ga₂O₃ on β-AlIn₀.₂₅Ga₀.₇₅O₃(−201)", "family": "junctions of β-Ga₂O₃'s alloys", "design": {"substrate": "beta-AlIn0.25Ga0.75O3", "face": "-201", "first": "beta-AlIn0.25Ga0.75O3", "second": "beta-Ga2O3"}, "junction": "β-AlIn₀.₂₅Ga₀.₇₅O₃/β-Ga₂O₃ on β-AlIn₀.₂₅Ga₀.₇₅O₃(−201)", "structure": "β-gallia", "substrate": "β-AlIn₀.₂₅Ga₀.₇₅O₃", "face": "(−201)", "method": {"program": "dft", "version": "0.2.0 for most permittivities and relaxations of superlattices", "settings": "PAW at 520 eV. Each layer is relaxed in r²SCAN as a strained bulk crystal. Its band edges are those of a dielectric-dependent hybrid, which is PBE0 with its share of exact exchange set once to the inverse of the layer's electronic permittivity in r²SCAN. r²SCAN adds the shifts from a finer k-mesh and from spin–orbit coupling. The potentials at the atoms of an r²SCAN superlattice line up the two layers, whose middles are held while the interfaces relax, and the barriers are the mean of its two interfaces'."}, "check_against_measurements": {"summary": "The barrier for electrons was compared with 10 measured junctions of β-(Al,Ga)₂O₃ on β-Ga₂O₃ (Bhuiyan et al., 2020, 2021 and 2023; Wakabayashi et al., 2018), each a valence offset from photoemission plus measured gaps, with up to 52% Al, which was rounded to eighths. Its mean error was 0.07 eV in a value and 0.12 eV in a change between two junctions, but nine of the ten come from one laboratory and are uncertain by 0.15 to 0.2 eV, and four are on (100), which isn't offered here since its calculated value depends by up to 0.2 eV on where the alloy's cell is cut. The barrier for holes, on which the type of alignment rests, failed its check, and the face's effect, alloys with In or more Al, other substrates and the gaps are unchecked.", "properties": {"barrier for electrons": {"bar": "met", "least_change_taken_as_resolved": "0.2 eV"}}, "failed": {"barrier for holes": "an error in a change of 0.133 eV, against a bar of 0.06 and 0.125 for predicting no change"}}, "warnings": "An alloy is one small ordered cell, the interfaces are undoped, and the atoms don't vibrate. Whether a layer could be grown, or would relax its strain, separate or take another structure, is untested.", "definitions": "The barrier for electrons is the second layer's conduction edge less the first's, and that for holes is the first's valence edge less the second's. Of the four methods, the last is the result, and the only one that the check against measurements speaks of. The substrate only sets the lattice in the plane. Strain is positive under tension, against a lattice that in an alloy is interpolated linearly between calculated ones.", "barriers_from_the_first_layer_into_the_second_eV": {"r²SCAN": {"electrons": -0.61, "holes": 0.191}, "HSE06": {"electrons": -0.541, "holes": 0.173}, "dielectric-dependent hybrid": {"electrons": -0.644, "holes": -0.025}, "that hybrid with spin–orbit coupling": {"electrons": -0.644, "holes": -0.025}}, "calculated_alignment": "between straddling and staggered, as one barrier is under 0.1 eV", "layers": [{"material": "β-AlIn₀.₂₅Ga₀.₇₅O₃", "is_an_ordered_model_of_an_alloy": true, "strains_along_the_cell_vectors_in_the_plane_percent": [0.0, 0.0], "principal_strains_in_the_plane_percent": [-0.0, 0.0], "strain_along_the_growth_percent": 0.07, "mean_bonds_A": {"In–O": 2.129, "Al–O": 1.951, "Al–O in tetrahedra": 1.795, "Ga–O in tetrahedra": 1.839}, "electronic_permittivity_r2scan": 3.4, "share_of_exact_exchange": 0.294, "orbitals_of_the_edges_r2scan": {"valence": {"O 2p": 0.98, "Al 3p": 0.007}, "conduction": {"O 2s": 0.286, "O 2p": 0.091, "In 5s": 0.166, "Al 3s": 0.137, "Al 3p": 0.008, "Ga 4s": 0.296, "Ga 4p": 0.012}}, "gap_eV": {"r²SCAN": 3.473, "HSE06": 4.58, "dielectric-dependent hybrid": 5.769, "that hybrid with spin–orbit coupling": 5.769}, "structure_before_relaxing_A": {"symbols": ["O", "O", "O", "O", "O", "O", "O", "O", "O", "O", "O", "O", "In", "Al", "Al", "Al", "Al", "Ga", "Ga", "Ga"], "cell": [[14.720552, 0.0, 0.0], [0.0, 3.021, 0.0], [3.4063, 0.0, 4.653538]], "positions": [[3.285822, 0.0, 1.009818], [10.646098, 1.5105, 1.009818], [13.041047, 0.0, 1.023778], [5.680771, 1.5105, 1.023778], [8.204063, 0.0, 1.233187], [15.564339, 1.5105, 1.233187], [9.922788, 0.0, 3.42035], [2.562512, 1.5105, 3.42035], [5.085805, 0.0, 3.629759], [12.446081, 1.5105, 3.629759], [14.841029, 0.0, 3.64372], [7.480753, 1.5105, 3.64372], [5.025425, 0.0, 0.027921], [12.385701, 1.5105, 0.027921], [13.101426, 0.0, 4.625616], [5.74115, 1.5105, 4.625616], [14.707127, 0.0, 1.791612], [7.346852, 1.5105, 1.791612], [3.419724, 0.0, 2.861926], [10.78, 1.5105, 2.861926]]}, "structure_after_relaxing_A": {"symbols": ["O", "O", "O", "O", "O", "O", "O", "O", "O", "O", "O", "O", "In", "Al", "Al", "Al", "Al", "Ga", "Ga", "Ga"], "cell": [[14.720552, 0.0, 0.0], [0.0, 3.021, 0.0], [3.448173, 0.0, 4.656591]], "positions": [[3.083773, 0.0, 1.041761], [10.750941, 1.5105, 0.931721], [13.069028, 0.0, 0.981753], [5.761605, 1.5105, 1.189765], [8.374576, 0.0, 1.193843], [15.446603, 1.5105, 1.262656], [10.140069, 0.0, 3.344951], [2.496832, 1.5105, 3.457069], [4.967331, 0.0, 3.76311], [12.601926, 1.5105, 3.678362], [14.878855, 0.0, 3.60788], [7.322133, 1.5105, 3.608914], [5.01399, 0.0, -0.01356], [12.395027, 1.5105, -0.010257], [13.257564, 0.0, 4.618507], [5.610166, 1.5105, 4.691031], [14.668768, 0.0, 1.793703], [7.47698, 1.5105, 1.754847], [3.357873, 0.0, 2.889925], [11.013206, 1.5105, 2.779929]]}}, {"material": "β-Ga₂O₃", "is_an_ordered_model_of_an_alloy": false, "strains_along_the_cell_vectors_in_the_plane_percent": [-0.11, -0.59], "principal_strains_in_the_plane_percent": [-0.59, -0.11], "strain_along_the_growth_percent": 0.25, "mean_bonds_A": {"Ga–O": 1.994, "Ga–O in tetrahedra": 1.842}, "electronic_permittivity_r2scan": 3.76, "share_of_exact_exchange": 0.266, "orbitals_of_the_edges_r2scan": {"valence": {"O 2p": 0.986, "Ga 3d": 0.007}, "conduction": {"O 2s": 0.319, "O 2p": 0.009, "Ga 4s": 0.658, "Ga 4p": 0.013}}, "gap_eV": {"r²SCAN": 3.054, "HSE06": 4.212, "dielectric-dependent hybrid": 5.1, "that hybrid with spin–orbit coupling": 5.101}, "structure_before_relaxing_A": {"symbols": ["O", "O", "O", "O", "O", "O", "O", "O", "O", "O", "O", "O", "Ga", "Ga", "Ga", "Ga", "Ga", "Ga", "Ga", "Ga"], "cell": [[14.720552, 0.0, 0.0], [0.0, 3.021, 0.0], [3.433867, 0.0, 4.700625]], "positions": [[3.291805, 0.0, 1.020036], [10.652081, 1.5105, 1.020036], [13.047112, 0.0, 1.034138], [5.686836, 1.5105, 1.034138], [8.211368, 0.0, 1.245666], [15.571644, 1.5105, 1.245666], [9.94305, 0.0, 3.454959], [2.582774, 1.5105, 3.454959], [5.107307, 0.0, 3.666488], [12.467583, 1.5105, 3.666488], [14.862614, 0.0, 3.680589], [7.502338, 1.5105, 3.680589], [5.025591, 0.0, 0.028204], [12.385867, 1.5105, 0.028204], [13.128828, 0.0, 4.672421], [5.768552, 1.5105, 4.672421], [14.717741, 0.0, 1.809741], [7.357465, 1.5105, 1.809741], [3.436678, 0.0, 2.890884], [10.796954, 1.5105, 2.890884]]}, "structure_after_relaxing_A": {"symbols": ["O", "O", "O", "O", "O", "O", "O", "O", "O", "O", "O", "O", "Ga", "Ga", "Ga", "Ga", "Ga", "Ga", "Ga", "Ga"], "cell": [[14.720552, 0.0, 0.0], [0.0, 3.021, 0.0], [3.414847, 0.0, 4.702245]], "positions": [[3.290864, -0.0, 1.018733], [10.65114, 1.5105, 1.018733], [13.049303, -0.0, 1.036139], [5.689027, 1.5105, 1.036139], [8.207311, -0.0, 1.239402], [15.567587, 1.5105, 1.239402], [9.928087, -0.0, 3.462843], [2.567811, 1.5105, 3.462843], [5.086096, -0.0, 3.666106], [12.446372, 1.5105, 3.666106], [14.844535, -0.0, 3.683512], [7.484259, 1.5105, 3.683512], [5.034972, -0.0, 0.012281], [12.395248, 1.5105, 0.012281], [13.100426, -0.0, 4.689965], [5.74015, 1.5105, 4.689965], [14.704498, -0.0, 1.822588], [7.344222, 1.5105, 1.822588], [3.4309, -0.0, 2.879658], [10.791176, 1.5105, 2.879658]]}}], "superlattice": {"thicknesses_A": {"β-AlIn₀.₂₅Ga₀.₇₅O₃": 14.0, "β-Ga₂O₃": 14.1}, "atoms_held": [1, 4, 7, 10, 13, 16, 19, 22, 25, 28, 31, 34, 37, 40, 43, 46, 49, 52, 55, 58, 61, 64, 67, 70, 73, 76, 79, 82, 85, 88, 91, 94, 97, 100, 103, 106, 109, 112, 115, 118], "structure_before_relaxing_A": {"symbols": ["O", "O", "O", "O", "O", "O", "O", "O", "O", "O", "O", "O", "O", "O", "O", "O", "O", "O", "O", "O", "O", "O", "O", "O", "O", "O", "O", "O", "O", "O", "O", "O", "O", "O", "O", "O", "In", "In", "In", "Al", "Al", "Al", "Al", "Al", "Al", "Al", "Al", "Al", "Al", "Al", "Al", "Ga", "Ga", "Ga", "Ga", "Ga", "Ga", "Ga", "Ga", "Ga", "O", "O", "O", "O", "O", "O", "O", "O", "O", "O", "O", "O", "O", "O", "O", "O", "O", "O", "O", "O", "O", "O", "O", "O", "O", "O", "O", "O", "O", "O", "O", "O", "O", "O", "O", "O", "Ga", "Ga", "Ga", "Ga", "Ga", "Ga", "Ga", "Ga", "Ga", "Ga", "Ga", "Ga", "Ga", "Ga", "Ga", "Ga", "Ga", "Ga", "Ga", "Ga", "Ga", "Ga", "Ga", "Ga"], "cell": [[14.720552, 0.0, 0.0], [0.0, 3.021, 0.0], [5.868508, 0.0, 28.076508]], "positions": [[3.083773, 0.0, 1.041761], [6.531946, 0.0, 5.698352], [9.980119, 0.0, 10.354943], [10.750941, 1.5105, 0.931721], [14.199114, 1.5105, 5.588312], [2.926735, 1.5105, 10.244903], [13.069028, 0.0, 0.981753], [1.796649, 0.0, 5.638344], [5.244822, 0.0, 10.294935], [5.761605, 1.5105, 1.189765], [9.209778, 1.5105, 5.846356], [12.657951, 1.5105, 10.502947], [8.374576, 0.0, 1.193843], [11.822749, 0.0, 5.850434], [15.270922, 0.0, 10.507025], [0.726051, 1.5105, 1.262656], [4.174224, 1.5105, 5.919247], [7.622397, 1.5105, 10.575838], [10.140069, 0.0, 3.344951], [13.588242, 0.0, 8.001542], [17.036415, 0.0, 12.658133], [2.496832, 1.5105, 3.457069], [5.945005, 1.5105, 8.11366], [9.393178, 1.5105, 12.770251], [4.967331, 0.0, 3.76311], [8.415504, 0.0, 8.419701], [11.863677, 0.0, 13.076292], [12.601926, 1.5105, 3.678362], [16.050099, 1.5105, 8.334953], [4.77772, 1.5105, 12.991544], [14.878855, 0.0, 3.60788], [3.606476, 0.0, 8.264471], [7.054649, 0.0, 12.921062], [7.322133, 1.5105, 3.608914], [10.770306, 1.5105, 8.265505], [14.218479, 1.5105, 12.922096], [10.882498, 0.0, 28.062948], [8.462163, 0.0, 4.643031], [11.910336, 0.0, 9.299622], [18.263535, 1.5105, 28.066251], [1.122648, 1.5105, 4.646334], [4.570821, 1.5105, 9.302925], [13.257564, 0.0, 4.618507], [1.985185, 0.0, 9.275098], [5.433358, 0.0, 13.931689], [5.610166, 1.5105, 4.691031], [9.058339, 1.5105, 9.347622], [12.506512, 1.5105, 14.004213], [14.668768, 0.0, 1.793703], [3.396389, 0.0, 6.450294], [6.844562, 0.0, 11.106885], [7.47698, 1.5105, 1.754847], [10.925153, 1.5105, 6.411438], [14.373326, 1.5105, 11.068029], [3.357873, 0.0, 2.889925], [6.806046, 0.0, 7.546516], [10.254219, 0.0, 12.203107], [11.013206, 1.5105, 2.779929], [14.461379, 1.5105, 7.43652], [3.189, 1.5105, 12.093111], [13.635383, 0.0, 14.988506], [17.05023, 0.0, 19.690751], [5.744525, 0.0, 24.392996], [6.275107, 1.5105, 14.988506], [9.689954, 1.5105, 19.690751], [13.104801, 1.5105, 24.392996], [8.67327, 0.0, 15.005912], [12.088117, 0.0, 19.708157], [15.502964, 0.0, 24.410402], [16.033546, 1.5105, 15.005912], [4.727841, 1.5105, 19.708157], [8.142688, 1.5105, 24.410402], [3.831278, 0.0, 15.209175], [7.246125, 0.0, 19.91142], [10.660972, 0.0, 24.613665], [11.191554, 1.5105, 15.209175], [14.606401, 1.5105, 19.91142], [18.021248, 1.5105, 24.613665], [5.552054, 0.0, 17.432616], [8.966901, 0.0, 22.134861], [12.381748, 0.0, 26.837106], [12.91233, 1.5105, 17.432616], [16.327177, 1.5105, 22.134861], [19.742024, 1.5105, 26.837106], [15.430615, 0.0, 17.635879], [18.845462, 0.0, 22.338124], [7.539757, 0.0, 27.040369], [8.070339, 1.5105, 17.635879], [11.485186, 1.5105, 22.338124], [14.900033, 1.5105, 27.040369], [10.468502, 0.0, 17.653285], [13.883349, 0.0, 22.35553], [17.298196, 0.0, 27.057775], [17.828778, 1.5105, 17.653285], [6.523073, 1.5105, 22.35553], [9.93792, 1.5105, 27.057775], [15.379491, 0.0, 13.982054], [4.073786, 0.0, 18.684299], [7.488633, 0.0, 23.386544], [8.019215, 1.5105, 13.982054], [11.434062, 1.5105, 18.684299], [14.848909, 1.5105, 23.386544], [8.724393, 0.0, 18.659738], [12.13924, 0.0, 23.361983], [15.554087, 0.0, 28.064228], [16.084669, 1.5105, 18.659738], [19.499516, 1.5105, 23.361983], [8.193811, 1.5105, 28.064228], [10.328465, 0.0, 15.792361], [13.743312, 0.0, 20.494606], [17.158159, 0.0, 25.196851], [17.688741, 1.5105, 15.792361], [6.383036, 1.5105, 20.494606], [9.797883, 1.5105, 25.196851], [13.775419, 0.0, 16.849431], [17.190266, 0.0, 21.551676], [5.884561, 0.0, 26.253921], [6.415143, 1.5105, 16.849431], [9.82999, 1.5105, 21.551676], [13.244837, 1.5105, 26.253921]]}, "structure_after_relaxing_A": {"symbols": ["O", "O", "O", "O", "O", "O", "O", "O", "O", "O", "O", "O", "O", "O", "O", "O", "O", "O", "O", "O", "O", "O", "O", "O", "O", "O", "O", "O", "O", "O", "O", "O", "O", "O", "O", "O", "In", "In", "In", "Al", "Al", "Al", "Al", "Al", "Al", "Al", "Al", "Al", "Al", "Al", "Al", "Ga", "Ga", "Ga", "Ga", "Ga", "Ga", "Ga", "Ga", "Ga", "O", "O", "O", "O", "O", "O", "O", "O", "O", "O", "O", "O", "O", "O", "O", "O", "O", "O", "O", "O", "O", "O", "O", "O", "O", "O", "O", "O", "O", "O", "O", "O", "O", "O", "O", "O", "Ga", "Ga", "Ga", "Ga", "Ga", "Ga", "Ga", "Ga", "Ga", "Ga", "Ga", "Ga", "Ga", "Ga", "Ga", "Ga", "Ga", "Ga", "Ga", "Ga", "Ga", "Ga", "Ga", "Ga"], "cell": [[14.720552, 0.0, 0.0], [0.0, 3.021, 0.0], [5.868508, 0.0, 28.076508]], "positions": [[3.126908, 0.0, 1.062032], [6.531946, 0.0, 5.698352], [9.996464, 0.0, 10.360238], [10.807566, 1.5105, 0.965119], [14.199114, 1.5105, 5.588312], [2.91421, 1.5105, 10.280587], [13.103331, 0.0, 0.986968], [1.796649, 0.0, 5.638344], [5.251359, -0.0, 10.276843], [5.721254, 1.5105, 1.185246], [9.209778, 1.5105, 5.846356], [12.690961, 1.5105, 10.527544], [8.318873, -0.0, 1.239461], [11.822749, 0.0, 5.850434], [15.267152, -0.0, 10.493927], [0.699694, 1.5105, 1.297808], [4.174224, 1.5105, 5.919247], [7.630105, 1.5105, 10.590345], [10.141071, 0.0, 3.355371], [13.588242, 0.0, 8.001542], [16.846822, -0.0, 12.727908], [2.497919, 1.5105, 3.45632], [5.945005, 1.5105, 8.11366], [9.45582, 1.5105, 12.775079], [4.978194, 0.0, 3.772286], [8.415504, 0.0, 8.419701], [11.974027, 0.0, 13.03952], [12.617269, 1.5105, 3.683196], [16.050099, 1.5105, 8.334953], [4.63985, 1.5105, 13.006411], [14.885462, 0.0, 3.628367], [3.606476, 0.0, 8.264471], [6.939004, -0.0, 12.914888], [7.308464, 1.5105, 3.628622], [10.770306, 1.5105, 8.265505], [14.373094, 1.5105, 12.991484], [10.887025, -0.0, 28.027337], [8.462163, 0.0, 4.643031], [11.928116, 0.0, 9.319437], [18.324543, 1.5105, 28.079611], [1.122648, 1.5105, 4.646334], [4.57018, 1.5105, 9.323293], [13.263303, 0.0, 4.637605], [1.985185, 0.0, 9.275098], [5.30326, -0.0, 13.943759], [5.615782, 1.5105, 4.707651], [9.058339, 1.5105, 9.347622], [12.65244, 1.5105, 13.956237], [14.665889, 0.0, 1.831814], [3.396389, 0.0, 6.450294], [6.83275, -0.0, 11.096513], [7.419363, 1.5105, 1.781214], [10.925153, 1.5105, 6.411438], [14.411253, 1.5105, 11.121845], [3.373297, 0.0, 2.909338], [6.806046, 0.0, 7.546516], [10.327135, 0.0, 12.209104], [11.020619, 1.5105, 2.809219], [14.461379, 1.5105, 7.43652], [3.018373, 1.5105, 12.160162], [13.592497, -0.0, 14.96817], [17.05023, 0.0, 19.690751], [5.727841, -0.0, 24.391644], [6.221928, 1.5105, 14.955371], [9.689954, 1.5105, 19.690751], [13.120987, 1.5105, 24.355634], [8.642688, -0.0, 14.998701], [12.088117, 0.0, 19.708157], [15.493839, 0.0, 24.430998], [16.051574, 1.5105, 15.013209], [4.727841, 1.5105, 19.708157], [8.112851, 1.5105, 24.384929], [3.87969, 0.0, 15.168676], [7.246125, 0.0, 19.91142], [10.672072, 0.0, 24.626693], [11.221204, 1.5105, 15.186691], [14.606401, 1.5105, 19.91142], [18.007608, 1.5105, 24.597674], [5.549685, -0.0, 17.422688], [8.966901, 0.0, 22.134861], [12.57782, 0.0, 26.77064], [12.910461, 1.5105, 17.434039], [16.327177, 1.5105, 22.134861], [19.682378, 1.5105, 26.840058], [15.415472, -0.0, 17.630377], [18.845462, 0.0, 22.338124], [7.426885, -0.0, 27.087544], [8.05448, 1.5105, 17.630591], [11.485186, 1.5105, 22.338124], [15.04289, 1.5105, 27.02833], [10.462138, -0.0, 17.633898], [13.883349, 0.0, 22.35553], [17.410409, 0.0, 27.065852], [17.831235, 1.5105, 17.636765], [6.523073, 1.5105, 22.35553], [9.773006, 1.5105, 26.980983], [15.366784, 0.0, 14.005262], [4.073786, 0.0, 18.684299], [7.468832, -0.0, 23.364731], [7.959837, 1.5105, 13.968922], [11.434062, 1.5105, 18.684299], [14.855194, 1.5105, 23.365408], [8.721963, -0.0, 18.640652], [12.13924, 0.0, 23.361983], [15.67947, 0.0, 28.058405], [16.078026, 1.5105, 18.640908], [19.499516, 1.5105, 23.361983], [8.046003, 1.5105, 28.114862], [10.330206, -0.0, 15.754411], [13.743312, 0.0, 20.494606], [17.163393, 0.0, 25.213296], [17.731835, 1.5105, 15.764539], [6.383036, 1.5105, 20.494606], [9.764564, 1.5105, 25.134049], [13.759076, -0.0, 16.830782], [17.190266, 0.0, 21.551676], [5.811239, -0.0, 26.250272], [6.406239, 1.5105, 16.821745], [9.82999, 1.5105, 21.551676], [13.422959, 1.5105, 26.182742]]}}, "run_times": ["r²SCAN relaxation of a strained layer in the DFT code, 2 runs (20 atoms): 32 to 53 s each on 16 vCPUs (Intel Xeon).", "r²SCAN bands and permittivity of a strained layer in the DFT code, 2 runs (20 atoms): 45 to 113 s each on 16 vCPUs (AMD EPYC).", "r²SCAN, HSE06, dielectric-dependent hybrid and spin–orbit levels of a strained layer in the DFT code, 2 runs (20 atoms): 34 to 49 s each on 16 vCPUs (AMD EPYC).", "r²SCAN relaxation of the superlattice (120 atoms): 93 s on 16 vCPUs (Intel Xeon)."]}